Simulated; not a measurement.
{"formula": "Li(H2SeO3)(HSeO3)", "space_group": "Pc", "property": "the gap in a hybrid whose share of exact exchange follows the crystal's screening", "method": {"name": "a dielectric-dependent hybrid, starting from the crystal as relaxed in r²SCAN", "program": "dft", "run_in": "DD-r²SCANH with spin–orbit coupling", "in_general": "DD-r²SCANH is r²SCAN with a share 1/ε∞ of exact exchange at every range. Elements beyond Ni bring spin–orbit coupling, except beside some lanthanides. Zero-point motion, narrowing wide gaps by up to 1 eV, is omitted. Allowing for both, over 39 solids (Riemelmoser et al., 2026, Nat. Commun. 17, 8323) its mean error was 0.1 eV for gaps under 4.5 eV and 0.4 above. HSE06 rivals it only below 2 eV. The DFT code gives the permittivity and the levels, and our own scripts find the band edges among them.", "caveats": ["This hybrid has no fitted number, but its authors chose r²SCAN as its base by agreement with measured band gaps, and this crystal may have been among those compared."]}, "notes": ["The DFT code calculated the crystal as relaxed in r²SCAN, with no atom moved, in the dielectric-dependent hybrid DD-r²SCANH, which here is r²SCAN with 33.6% exact exchange at every range."], "values": {"band_gap_by_DD-r²SCANH_in_eV": 7.6, "excess_of_the_least_direct_gap_over_the_band_gap_by_DD-r²SCANH_in_eV": 0.09, "electronic_permittivity_by_r²SCAN": 2.97}, "structure": {"cell": {"a": 5.46, "b": 7.935, "c": 7.137, "beta": 122.91}, "sites": [["Li", "2a", 0, 0.2395, 0], ["H", "2a", 0.0072, 0.392, 0.6063], ["H", "2a", 0.4996, 0.2269, 0.5605], ["H", "2a", 0.9039, 0.1485, 0.3317], ["Se", "2a", 0.33, 0.1008, 0.7752], ["Se", "2a", 0.6149, 0.3935, 0.2282], ["O", "2a", 0.0764, 0.0247, 0.5226], ["O", "2a", 0.171, 0.2724, 0.8038], ["O", "2a", 0.4164, 0.2904, 0.3009], ["O", "2a", 0.5792, 0.2045, 0.7204], ["O", "2a", 0.8094, 0.2291, 0.1973], ["O", "2a", 0.9015, 0.4801, 0.4811]], "relaxed_in": "r²SCAN", "starting_structure": "a measured one, of the deuterated compound, from the Crystallography Open Database"}, "notes_on_the_results": {"notes": ["That share is the inverse of the electronic permittivity, which by perturbation theory in r²SCAN is 2.97, the mean of the principal values 2.88, 2.97 and 3.07.", "Band gap in DD-r²SCANH, with spin–orbit coupling: 7.60 eV, indirect, from the zone-boundary point k = (0.5, 0, 0) to the zone-boundary point k = (0.5, 0.5, 0). The least direct gap is 7.68 eV, at the zone-boundary point k = (0.5, 0, 0). Without the coupling the band gap is the same. Here k is in the reciprocal axes of the conventional cell."]}, "run_times": {"this_calculation": ["r²SCAN DFPT permittivity and Born charges with their ground state (24 atoms, 40 k-points, further k-points of its own for the field's response): 16 s on 16 vCPUs (AMD EPYC).", "r²SCAN-based global hybrid single point with band energies (24 atoms, 24 k-points, bands at 5 k-points): 1.8 min on 16 vCPUs (Intel Xeon).", "r²SCAN+SOC single point with band energies (24 atoms, 24 k-points, with a search for the band edges over many further k-points): 35 s on 16 vCPUs (Intel Xeon).", "r²SCAN-based global hybrid+SOC single point with band energies (24 atoms, 24 k-points, bands at 3 k-points): 3.2 min on 32 vCPUs (AMD EPYC).", "Together these used 2.4 vCPU-hours."]}}